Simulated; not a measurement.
{"film": "amorphous In–Ga–Zn oxide (In:Ga:Zn = 3:1:1)", "defect": "one added H", "series": "Added H atoms in amorphous In–Ga–Zn oxide (In:Ga:Zn = 3:1:1), from site to site", "method": "Plane-wave PAW DFT in our DFT code, at the one k-point (¼, ¼, ¼) and at the film's own fixed lattice. r²SCAN found the structures, with the middle of a smooth cutoff at 330 eV in the searches and then at 540 eV. HSE06, DD-PBE0 and HISS are single points at those structures, at 510 eV. DD-PBE0 has 1/ε∞ = 0.26 of exact exchange, by the film's calculated ε∞, and HISS is a double range-separated hybrid. An even number of electrons was relaxed without spin, and then tested for a lower magnetic state in r²SCAN, but in the hybrids only at saddles with a narrow gap. \"HSE06, relaxed\" is no single point, but has each structure converged again in HSE06. At each charge DFT relaxed starting structures about the site, and for a full shell that stayed there a learned potential proposed more. The lowest form at the site was taken, which needn't be the lowest in the cell. Where hops were searched, it then settled, step by step, into any lower minimum that it reaches with its electrons kept, either over less than 0.2 eV or, if that minimum is no hop away, by a way no higher than its lowest hop. Values are for the settled form unless they say otherwise. H was searched throughout one sphere, of radius 3.5 Å about an O, so its forms lie at different places. At +1 it's a hydroxyl. At −1 it was searched as H⁻ on metal, and separately as a hydroxyl beside two electrons that metals trap within 4.2 Å of the H, and a level takes the lower of those in each method unless it says otherwise. That second search mostly began by drawing two metals together as the O between them made way. It had no learned potential, hops or settling, so how fast its form arises is unknown, and charge 0 wasn't started from it. A formation energy has the Fermi level at the conduction edge, counts O from ½O₂ and H from ½H₂ at rest, and has Kumagai and Oba's correction for a charge's images. A level (q/q′) is the Fermi level at which those charges tie. Levels are counted from the same method's conduction edge in the perfect cell, with its atoms at rest, so a negative one is in the gap and a positive one in the band. That edge is at Γ, from a 2×2×2 mesh. Electrons that spread over more than a quarter of the atoms are the band's, and give no value. Atoms' shares and charges, lengths and harmonic wavenumbers are r²SCAN's. A free energy adds the ideal gas and three modes for each atom that comes or goes, and no other change in the film's vibrations or edges. To see whether the glass itself had relaxed, each full shell's form was undone, with any missing O put back in the best of up to 25 holes. A form one hop away wasn't, and may include such a gain. It's the end of one of the lowest few hops, and others may end lower. In, Ga and Zn count as bonded to O within 2.65, 2.35 and 2.5 Å, and to H within 2.45, 2.2 and 2.25. A bond to O is broken or made if it passes that by 0.15 Å on both sides. Coordinates are in Å from the O, the vacant site, the H or the middle of two H.", "film's_making": "The film is modelled by 8 cubic, periodic and stoichiometric cells of 168 atoms, with no surface and no hydrogen of their own. A learned potential cooled each from a melt, at 10 K/ps from 1,900 to 700 K, at no pressure. r²SCAN relaxed the cells to zero pressure, though a cube keeps a shear stress of about 1 GPa, and aged them: it put a vacancy (neutral, and +2) or a proton at each O, or a hydride beside each metal atom, relaxed, undid that and relaxed again, and kept any form that was over 0.04 eV lower with no O–O or metal–metal bond. A wider search can still find lower ones. A sputtered or ALD film isn't made so, and its structure may differ.", "known_errors": "At 34 sites r²SCAN's search was repeated with twice the effort and another seed. Of their 60 forms, 49 kept their energy within 0.05 eV. Seven came out lower, by up to 0.4 eV (about 30% of r²SCAN's gap), and four higher, by up to 0.75. Forms in five compositions were relaxed again in cells eight times as large, in r²SCAN at the lower cutoff and with no new search. Some bare vacancies then gave their electrons to the band, and fell by 0.4 to 1.5 eV (30% of r²SCAN's gap or more), so the small cell can hold forms that a film wouldn't. They were all three neutral ones whose filled level lay within 0.3 eV of the conduction edge, three of 13 from there to 0.7, and seven of nine at +1 within 0.6, but none of 13 deeper forms. With electrons kept at the defect, 39 levels moved by 0.05 eV (root mean square; 4% of that gap), and 81 formation energies by 0.06, but 20 others, in which more than five atoms move over 0.5 Å, by 0.18 (15%). At the same structures, 16 r²SCAN levels differed in VASP by 0.04 eV, and 40 formation energies by 0.07 (root mean squares; 3 and 5% of the gap). From each method's conduction edge, 29 levels lay on average 0.57 eV higher in r²SCAN than in the RPA with G₀W₀'s edge, and 0.40 higher in HSE06 (19 and 14% of G₀W₀'s gap). DD-PBE0's and HISS's differed from the RPA's by 2 and 5% of it (root mean squares), though their gaps are 17% wider. Those tests were made before the hydroxyl was searched at −1. With about twice the starts its energy stayed within 0.05 eV at 17 of 24 sites, fell at six, by up to 0.3 eV (about 25% of r²SCAN's gap), and rose at one, by 0.4. A site then also starts from the whole cell's other minima, which lowered about one in eight, by a median of 0.3 eV and up to 1.2. Others may be missed by as much. In cells eight times as large, 20 forms with two electrons trapped beside one H were relaxed again too. Five of the nine whose filled level lay over r²SCAN's conduction edge or within 0.3 eV of it gave them to the band, but none of 11 deeper ones. With their electrons kept, their levels moved by 0.05 eV (root mean square; 3% of r²SCAN's gap). With the hydroxyl, 13 r²SCAN levels differed in VASP by 0.02 eV (2% of the gap), and 11 lay on average 0.57 eV over the RPA's, HSE06's 0.36 over, DD-PBE0's 0.04 under and HISS's 0.06 over (19, 12, 1 and 2% of G₀W₀'s gap). The correction for images puts its whole charge at the H, which by a model of two point charges lowers its level by about 0.02 eV.", "lab_check": "We found no measured thermodynamic level or formation energy of this defect in an amorphous film, so those and their trends with composition are unchecked. r²SCAN and HSE06 make H a shallow donor in crystalline ZnO, In₂O₃ and β-Ga₂O₃, as H or muonium is observed to be, while DD-PBE0 and HISS put its (+1/−1) level 0.3 eV under β-Ga₂O₃'s conduction edge. In dense amorphous InGaZnO₄ each method makes the lowest H⁺ stabler than the lowest H⁻ up to the conduction edge, in all eight cells, and in HSE06 no neutral atom was stable at any of 58 sites, as measured carriers and muons imply. A hydroxyl beside two trapped electrons, which was searched after that check, is stabler than the cell's lowest H⁺ at the edge in one of them in DD-PBE0 and HISS, and in none in r²SCAN or HSE06. With no bar set, H⁻'s filled level there (at the 50 or so sites where it stood out from the valence band) was on average 27% shallower in HSE06 than a measured state that grows with H but may be OH's, and 3 to 6% deeper in HISS and DD-PBE0. Five of hydrogen's harmonic wavenumbers in crystalline ZnO and In₂O₃ were 5.3% from measured ones in r²SCAN (root mean square, with the stretches' anharmonicity taken out), which just misses our bar of 5%. HSE06's gap of amorphous InGaZnO₄ is 21% under measured ones, and DD-PBE0's and HISS's are 8 to 9% over.", "cell": {"atoms": "In42 Ga14 Zn14 O98", "side_Å": 13.07, "film's_density_g/cm³": 6.27}, "site": "cell 5, site 107, an O that was chosen at random, apart from its cell's others", "cell's_gap_eV": {"r²SCAN": 1.24, "HSE06": 2.33, "DD-PBE0": 3.11, "HISS": 3.23, "HSE06, relaxed": 2.39}, "calculated_static_permittivity_in_the_correction": 13.9, "charges": [{"charge": "+1", "starting_structures": "56, of which 13 went to another place or bonding", "hydrogen_is": "a hydroxyl", "hydrogen": [{"nearest_O_Å": 1.08, "next_O_Å": 1.28, "between_those_O_Å": 2.36, "nearest_O's_metals": "Zn at 1.92 Å (4 O), In at 2.09 Å (5 O), In at 2.28 Å (6 O)", "Bader_charge_e": 0.64}], "from_the_chosen_site_Å": 3.45, "film's_change": {"furthest_move": "O by 3.31 Å", "move_over_0.5_Å": "8 O, 3 Zn, 1 In and 2 Ga", "bonds_broken": "6 In–O, 2 Ga–O and 2 Zn–O", "bonds_made": "5 In–O, 1 Ga–O and 4 Zn–O"}, "atoms_within_3.5_Å_xyz": "H 0.00 0.00 0.00; O 0.51 0.90 -0.31; O -0.69 -1.01 0.36; In 1.80 1.18 1.31; Zn 1.39 0.74 -2.01; In -2.34 -0.87 -1.05; O 0.28 0.49 2.73; In -1.55 -0.71 2.23; In -1.00 2.55 -0.74; O -2.59 1.21 -1.15; In -0.20 -3.06 0.65; O -1.46 2.52 1.31; O 3.07 -0.53 0.98; O 0.59 -2.81 -1.62; O -1.36 -0.71 -2.98; O 0.00 2.17 -2.59", "H's_wavenumbers_cm⁻¹": [1747, 1344, 1242], "formation_energy_eV": {"r²SCAN": -0.8, "HSE06": -0.69, "DD-PBE0": -0.35, "HISS": -0.39, "HSE06, relaxed": -0.7}, "of_which_the_images'_correction_in_r²SCAN_eV": 0.06}, {"charge": "0", "searched_without": "any start from the hydroxyl beside trapped electrons, which with one electron may be a form too, and the lowest", "starting_structures": "2, of which 1 trapped their charge elsewhere in the film and 1 gave electrons to the conduction band", "no_form": "r²SCAN found none here, and the hybrids weren't tried."}, {"charge": "−1", "searched_as": "H⁻ on metal", "starting_structures": "45, of which 9 went to another place or bonding and 15 gave electrons to the conduction band", "hydrogen_is": "H on metal", "hydrogen": [{"nearest_O_Å": 2.584, "its_metals": "Zn at 1.63 Å (3 O), In at 2.26 Å (5 O)", "Bader_charge_e": -0.47}], "from_the_chosen_site_Å": 3.08, "film's_change": {"furthest_move": "O by 2.06 Å", "move_over_0.5_Å": "2 O", "bonds_broken": "1 Zn–O", "bonds_made": "1 In–O and 1 Zn–O"}, "atoms_within_3.5_Å_xyz": "H 0.00 0.00 0.00; Zn 1.35 -0.71 0.58; In -1.58 -0.56 -1.51; In -1.03 2.30 0.42; O -1.62 1.50 -1.34; O -0.28 -2.31 -1.50; O 2.62 -1.11 -0.89; O -0.31 -0.54 2.94; O -0.08 2.12 2.28; O 2.37 0.16 2.09; O 1.20 -2.64 1.25; O -3.28 -0.80 0.21", "H's_wavenumbers_cm⁻¹": [1505, 649, 504], "highest_filled_Kohn–Sham_level_with_over_8%_on_H,_where_near_or_over_the_valence_edge_eV": {"HSE06": -2.2, "DD-PBE0": -2.97, "HISS": -3.04, "HSE06, relaxed": -2.21}, "formation_energy_eV": {"r²SCAN": 1.22, "HSE06": 1.16, "DD-PBE0": 0.81, "HISS": 0.78, "HSE06, relaxed": 1.13}, "of_which_the_images'_correction_in_r²SCAN_eV": 0.11, "to_add_for_a_free_energy_eV": {"for its H, against 0.05 bar of H₂": {"100 °C": 0.28}}}, {"charge": "−1", "searched_as": "a hydroxyl beside two trapped electrons", "starting_structures": "96, of which 67 gave electrons to the conduction band, 2 trapped their charge elsewhere in the film and 6 went to another place or bonding", "hydrogen_is": "a hydroxyl", "hydrogen": [{"nearest_O_Å": 1.031, "next_O_Å": 1.44, "between_those_O_Å": 2.46, "nearest_O's_metals": "Zn at 2.01 Å (4 O), Zn at 2.13 Å (4 O), In at 2.28 Å (5 O)", "Bader_charge_e": 0.62}], "trapped_electrons": {"of_the_highest_filled_level": "In with 4 O has 23% (and gains 0.64 e), In with 5 O has 15% (and gains 0.43 e)", "closest_of_those_metals": "In–In at 2.85 Å, against 3.51 in the perfect film"}, "from_the_chosen_site_Å": 2.94, "film's_change": {"furthest_move": "O by 0.99 Å", "move_over_0.5_Å": "2 O, 1 Zn and 1 In", "bonds_broken": "2 In–O and 1 Zn–O", "bonds_made": "1 In–O and 2 Zn–O"}, "atoms_within_3.5_Å_xyz": "H 0.00 0.00 0.00; O 0.11 0.97 0.32; O -0.20 -1.38 -0.33; Zn 1.30 0.39 1.84; In -2.08 1.31 -0.22; Zn 1.90 1.47 -0.72; O 2.58 -0.10 0.33; In 1.73 -1.69 -1.18; In -0.47 -2.62 1.37; O 1.08 -1.51 2.41; Ga -1.45 -2.29 -1.41; O 2.08 0.21 -2.23; O -2.72 -0.72 -1.27; O -1.80 1.76 -2.33", "H's_wavenumbers_cm⁻¹": [2449, 1304, 1098], "trapped_electrons'_Kohn–Sham_level_eV": {"r²SCAN": -0.43, "HSE06": -1.04, "DD-PBE0": -1.77, "HISS": -1.59, "HSE06, relaxed": -1.17}, "formation_energy_eV": {"r²SCAN": 0.96, "HSE06": 0.7, "DD-PBE0": 0.36, "HISS": 0.4, "HSE06, relaxed": 0.65}, "of_which_the_images'_correction_in_r²SCAN_eV": 0.11, "to_add_for_a_free_energy_eV": {"for its H, against 0.05 bar of H₂": {"100 °C": 0.42}}, "relaxed_at_+1,_in_r²SCAN_at_the_lower_cutoff": {"over_the_form_given_at_+1_eV": 0.95, "film's_furthest_atom_from_its_first_place_Å": 0.39}}], "level_(+1/−1)_from_the_conduction_edge_eV": {"r²SCAN": 0.88, "HSE06": 0.7, "DD-PBE0": 0.36, "HISS": 0.4, "HSE06, relaxed": 0.67}, "that_level_with_each_form_at_−1_eV": {"searched as H⁻ on metal": {"r²SCAN": 1.01, "HSE06": 0.92, "DD-PBE0": 0.58, "HISS": 0.59, "HSE06, relaxed": 0.91}, "searched as a hydroxyl beside two trapped electrons": {"r²SCAN": 0.88, "HSE06": 0.7, "DD-PBE0": 0.36, "HISS": 0.4, "HSE06, relaxed": 0.67}}, "stable_charge_at_the_conduction_edge,_before_any_hop": {"r²SCAN": "+1", "HSE06": "+1", "DD-PBE0": "+1", "HISS": "+1", "HSE06, relaxed": "+1"}, "those_methods_agree_on_it": true, "notes": ["At charge +1, the film doesn't go back once the defect is undone, but in r²SCAN stays 1.28 eV over where it began.", "In the first form at −1, the film doesn't go back once the defect is undone, but in r²SCAN stays 0.74 eV over where it began."], "note_on_the_runs": "A run of rough relaxations has up to four, with the time of all and the steps of the longest.", "run_times": ["rough r²SCAN relaxations of a search, in our DFT code, 32 runs (168 to 169 atoms): 42 to 553 s each on 8 vCPUs (AMD EPYC).", "relaxations with a learned potential, and not DFT, 2 runs (169 atoms): 6 to 10 s each on one shared H100.", "rough r²SCAN relaxations of a search, in our DFT code, 29 runs (168 to 169 atoms): 91 to 2,417 s each on 4 vCPUs (AMD EPYC, Intel Xeon).", "r²SCAN relaxation and single point, in our DFT code, 6 runs (168 to 169 atoms): 147 to 510 s each on 8 vCPUs (AMD EPYC, Intel Xeon).", "single points in HSE06, DD-PBE0, HISS, with the search for lower states, in our DFT code, 2 runs (169 atoms): 43 to 55 s each on one H100.", "HSE06 relaxation and single point, in our DFT code, 2 runs (169 atoms): 27 s each on one H100.", "r²SCAN force constants by finite differences, in our DFT code, 3 runs (169 atoms): 310 to 1,057 s each on 8 vCPUs (AMD EPYC, Intel Xeon).", "single points in HSE06, DD-PBE0, HISS, with the search for lower states, in our DFT code, 2 runs (168 to 169 atoms): 41 to 65 s each on one H200.", "HSE06 relaxation and single point, in our DFT code, 2 runs (168 to 169 atoms): 20 s each on one H200.", "the molecule H₂ in each method, in our DFT code (2 atoms): 46 s on one H200.", "single points in r²SCAN, HSE06, DD-PBE0, HISS, with the search for lower states, in our DFT code (168 atoms): 120 s on one H200.", "single points in HSE06, with the search for lower states, in our DFT code (168 atoms): 38 s on one H200."]}